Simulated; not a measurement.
{"series": "A radical breaks one of a surface atom's bonds (the etchant: X; the surface: Si₀.₅Ge₀.₅(100)-(2×1), with one X on each dimer atom; the site: atom 53, (*Ge)₂(*GeX)SiX; the bond: to *Ge (a back bond); the atom's end groups: X; the atom's bonds to the solid: 3; the atom that the radical attacks: the reacting one)", "what_changes": "the halogen X", "about": "These values are gathered from the members' own records, and the series may have further members that aren't given here. A pair of members is compared in the methods that have both. The methods disagree on it if two put it in opposite orders, each by more than any stated margin, and it's otherwise too close to tell if one is within that margin. Signs are counted likewise. A percentage is null where the mean size is within the margin. Agreement between methods doesn't show that they're right.", "quantities": [{"quantity": "the largest rise on the whole way from the reactants to the products, any desorption included, in eV", "methods_and_checks": [{"for": ["F"], "about": "Plane-wave PAW DFT on slabs in the DFT code, with no zero-point terms. A learned potential proposed the structures, r²SCAN+rVV10 converged them, and any other method is a single point on those. For five abstractions of H from silanes and germane by H or Br atoms in the gas, whose measured activation energies are 0.03 to 0.22 eV, r²SCAN+rVV10 and HSE06-D3(BJ) gave no barrier, and CCSD(T) on r²SCAN+rVV10's paths was 67% too low, so all missed our mark. The highest step of one atom's removal didn't predict the measured activation energies of eight whole etches of Si and SiO₂, and missed our mark. Three of those, all by halogens or their atoms, had a stage for which no path to a stable product was found, and the other five were off by 0.8 eV on average (about 80%). RPBE has no dispersion term, so can put a state that dispersion binds, as it does a large adsorbed molecule, far too high. The methods' agreement is therefore also counted without it."}, {"for": ["Cl"], "about": "Plane-wave PAW DFT on slabs in the DFT code, with no zero-point terms. A learned potential proposed the structures, r²SCAN+rVV10 converged them, and any other method is a single point on those. For five abstractions of H from silanes and germane by H or Br atoms in the gas, whose measured activation energies are 0.03 to 0.22 eV, r²SCAN+rVV10 and HSE06-D3(BJ) gave no barrier, and CCSD(T) on r²SCAN+rVV10's paths was 67% too low, so all missed our mark. The highest step of one atom's removal didn't predict the measured activation energies of eight whole etches of Si and SiO₂, and missed our mark. Three of those, all by halogens or their atoms, had a stage for which no path to a stable product was found, and the other five were off by 0.8 eV on average (about 80%). RPBE has no dispersion term, so can put a state that dispersion binds, as it does a large adsorbed molecule, far too high. The methods' agreement is therefore also counted without it. A value “on a cluster” is a hybrid's on the slab, corrected to the named method on a cluster that is cut from it, and so isn't independent of that hybrid's."}], "members": [{"member": "F", "note": "No saddle was found. Its own record lists a doubt. A search for the etchant's first reaction there has a record of its own. One of its states has partly filled levels, and so no true spin state. Its path was found by leading the etchant in along one line, and a free one may react elsewhere first.", "r²SCAN+rVV10": 0.0}, {"member": "Cl", "note": "Its own record lists a doubt. Its saddle is very loose, or another motion's.", "r²SCAN+rVV10": 0.03, "HSE06-D3(BJ)": 0.02, "rev-vdW-DF2": 0.03, "RPBE": -0.01, "ωB97M-V on a cluster": 0.02}]}, {"quantity": "the reaction energy, in eV", "methods_and_checks": [{"for": ["F"], "about": "Plane-wave PAW DFT on slabs in the DFT code, with no zero-point terms. A learned potential proposed the structures, r²SCAN+rVV10 converged them, and any other method is a single point on those. For five abstractions of H from silanes and germane by H or Br atoms in the gas, whose measured activation energies are 0.03 to 0.22 eV, r²SCAN+rVV10 and HSE06-D3(BJ) gave no barrier, and CCSD(T) on r²SCAN+rVV10's paths was 67% too low, so all missed our mark. The highest step of one atom's removal didn't predict the measured activation energies of eight whole etches of Si and SiO₂, and missed our mark. Three of those, all by halogens or their atoms, had a stage for which no path to a stable product was found, and the other five were off by 0.8 eV on average (about 80%). RPBE has no dispersion term, so can put a state that dispersion binds, as it does a large adsorbed molecule, far too high. The methods' agreement is therefore also counted without it."}, {"for": ["Cl"], "about": "Plane-wave PAW DFT on slabs in the DFT code, with no zero-point terms. A learned potential proposed the structures, r²SCAN+rVV10 converged them, and any other method is a single point on those. For five abstractions of H from silanes and germane by H or Br atoms in the gas, whose measured activation energies are 0.03 to 0.22 eV, r²SCAN+rVV10 and HSE06-D3(BJ) gave no barrier, and CCSD(T) on r²SCAN+rVV10's paths was 67% too low, so all missed our mark. The highest step of one atom's removal didn't predict the measured activation energies of eight whole etches of Si and SiO₂, and missed our mark. Three of those, all by halogens or their atoms, had a stage for which no path to a stable product was found, and the other five were off by 0.8 eV on average (about 80%). RPBE has no dispersion term, so can put a state that dispersion binds, as it does a large adsorbed molecule, far too high. The methods' agreement is therefore also counted without it. A value “on a cluster” is a hybrid's on the slab, corrected to the named method on a cluster that is cut from it, and so isn't independent of that hybrid's."}], "members": [{"member": "F", "note": "Its own record lists a doubt. A search for the etchant's first reaction there has a record of its own. One of its states has partly filled levels, and so no true spin state.", "r²SCAN+rVV10": -3.95, "HSE06-D3(BJ)": -3.56, "rev-vdW-DF2": -4.26, "RPBE": -3.76}, {"member": "Cl", "note": "Its own record lists a doubt.", "r²SCAN+rVV10": -1.67, "HSE06-D3(BJ)": -1.53, "rev-vdW-DF2": -1.86, "RPBE": -1.13}], "agreement": {"margin": 0.03, "all methods but RPBE": {"on_each_member's_sign": {"agree": 2, "disagree": 0}, "on_each_pair's_order": {"agree": 1, "disagree": 0}}, "all methods": {"on_each_member's_sign": {"agree": 2, "disagree": 0}, "on_each_pair's_order": {"agree": 1, "disagree": 0}}, "HSE06-D3(BJ) against r²SCAN+rVV10": {"on_each_member's_sign": {"agree": 2, "disagree": 0}, "on_each_pair's_order": {"agree": 1, "disagree": 0}, "mean_difference": 0.265, "mean_absolute_difference_as_percent_of_the_mean_size": 9.4, "mean_absolute_difference_in_changes_between_members_as_percent_of_their_mean_size": 11.0}, "rev-vdW-DF2 against r²SCAN+rVV10": {"on_each_member's_sign": {"agree": 2, "disagree": 0}, "on_each_pair's_order": {"agree": 1, "disagree": 0}, "mean_difference": -0.25, "mean_absolute_difference_as_percent_of_the_mean_size": 8.9, "mean_absolute_difference_in_changes_between_members_as_percent_of_their_mean_size": 5.3}, "RPBE against r²SCAN+rVV10": {"on_each_member's_sign": {"agree": 2, "disagree": 0}, "on_each_pair's_order": {"agree": 1, "disagree": 0}, "mean_difference": 0.365, "mean_absolute_difference_as_percent_of_the_mean_size": 13.0, "mean_absolute_difference_in_changes_between_members_as_percent_of_their_mean_size": 15.4}}}]}